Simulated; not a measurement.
{"formula": "Sr3GeO", "space_group": "Pm-3m", "property": "band gap", "method": {"name": "HSE06, without phonons or spin–orbit coupling, but for the values that name the coupling", "program": "dft"}, "notes": ["The change that spin–orbit coupling makes to the gap is from HSE06 made self-consistent with it.", "In our tests on 16 gaps under 4 eV, HSE06 with the coupling was 0.2 eV narrower than measured on average, and it can be 1 eV narrower in an ionic crystal."], "caution": "Some of these results are doubtful; see the notes after them.", "values": {"band_gap_eV": 0.24, "gap_type": "direct", "valence_top_at": "Γ", "conduction_bottom_at": "Γ", "least_direct_gap_eV": 0.24, "band_gap_with_spin_orbit_eV": 0.18, "least_direct_gap_with_spin_orbit_eV": 0.18}, "structure": {"cell": {"a": 5.022}, "sites": [["Sr", "3c", 0, 0.5, 0.5], ["Ge", "1a", 0, 0, 0], ["O", "1b", 0.5, 0.5, 0.5]], "relaxed_in": "r²SCAN+rVV10", "starting_structure": "a calculated one from the Open Quantum Materials Database"}, "ground_state": {"method": "r²SCAN+rVV10", "program": "dft", "energy_above_hull_meV_per_atom": 13, "band_gap_eV": 0.07, "magnetic_order": "none"}, "notes_on_the_results": {"notes": ["In so narrow a gap the coupling may have inverted the bands, which this calculation doesn't check.", "The remaining notes are on the crystal's structure and ground state.", "The crystal lies 13 meV per atom above another structure of this formula, a measured one (COD 1535973) in space group Pnma."], "on_the_method": {"known_error": "In our tests on 27 semiconductors to which it gave under 1 eV, HSE06 missed the measured gap by 0.2 eV on average."}}, "run_times": {"this_property": ["HSE06 single point (5 atoms, 108 k-points): 8 s on 16 vCPUs (AMD EPYC).", "HSE06 single point with band energies, 3 runs (5 atoms, 108 k-points, bands at 2 k-points): 10 to 11 s each on 16 vCPUs (AMD EPYC), summing to 32 s.", "r²SCAN+SOC single point with band energies (5 atoms, 256 k-points, with a search for the band edges over many further k-points): 5 s on 16 vCPUs (AMD EPYC).", "HSE06+SOC single point (5 atoms, 108 k-points): 40 s on 16 vCPUs (AMD EPYC).", "HSE06+SOC single point with band energies, 4 runs (5 atoms, 108 k-points, bands at 2 k-points): 58 to 67 s each on 16 vCPUs (AMD EPYC), summing to 4.1 min.", "r²SCAN single point, 2 runs (5 atoms): 6 s (5×5×5 k-mesh) and 7 s (686 k-points) on 4 vCPUs (AMD EPYC).", "r²SCAN single point with band energies, 4 runs (5 atoms, 500 k-points): from 5 s (bands at 3 k-points) to 10 s (bands at 100 k-points) on 4 vCPUs (AMD EPYC), summing to 28 s.", "Together these used 91 vCPU-minutes."]}}